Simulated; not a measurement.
{"step": "Mo(N(CH3)2)3N* + H* → Mo(N(CH3)2)2N* + HN(CH3)2*", "face": "β-Mo₂N(001)", "about": "Part of a network of reactions for the thermal atomic layer deposition of Mo2N on itself. The slab was cut from the crystal at rev-vdW-DF2's lattice (a = 4.244, c = 7.987 Å), and is 10.3 Å thick, with its lowest 67% of atoms held and Mo and N outermost. In rev-vdW-DF2 it had the lowest surface energy of 12 endings with the film's own formula, of 8 low-index faces that aren't polar, each in its smallest cell. In rev-vdW-DF2's tests of this slab with Cl, CO and an adatom, a finer k-mesh than the energies' moved an energy of adsorption by up to 0.03 eV (1.3%), a wider cell (where the site was the same) by 0.01 eV (0.4%), and more held layers by 0.01 eV (0.6%), where the percentages are of those energies' mean size. In rev-vdW-DF2 3.5% of the bulk crystal's phonon modes are imaginary, down to 125i cm⁻¹, so it may distort, though this slab didn't. By that functional's static energies this ending would take up more N wherever the film is stable, so a lone fragment here binds to a face that would probably be partly covered. Vibrations are taken on a rigid slab, so by the reduced mass the stretch of a bond to one of its N, other than H's, can be a quarter or more too low. The film is taken to be this form of the crystal, though it may grow in another, or be amorphous.", "method": "Plane-wave PAW DFT in our DFT code. rev-vdW-DF2 made the structures and vibrations, from starts that learned potentials proposed, and r²SCAN+rVV10, optB88-vdW and RPBE are single points on those structures. optB88-vdW is close kin to rev-vdW-DF2, so their agreement shows little, and RPBE has no dispersion, so it binds large fragments too weakly. A star marks what is adsorbed. Each fragment is alone in its cell on a clean face, where a film that grows is crowded and rough. Energies are electronic, with no zero-point energy unless they say so. The slab is Mo108N54, with its lowest 108 atoms held, in a cell of 1.62 nm² by 30 Å, with a dipole correction. Its k-mesh is 2×2 shifted for structures and 2×2 shifted for energies, which are extrapolated from a Gaussian smearing of 0.2 eV. Each energy had a search for lower electronic states. rev-vdW-DF2's also tested for a magnet, and the other methods have spin only where it found one. Wavenumbers are with the slab held still, so by the reduced mass the stretch of a bond to one of its atoms is too low, by up to about half where that atom is much the lighter. Reactants and products are each at their lowest found, and apart, from runs that aren't among those timed here. Atoms count as bonded within 1.22 times the sum of their covalent radii plus 0.1 Å, and hollows of different stacking aren't told apart.", "search": "The learned potential PET-MAD began 18 scans and 40 guesses with the bonds half made, and refined the lowest, which it also tried at 24 other places. Another learned potential climbed from 32 copies of the lowest tops. DFT tried 2 of the lowest paths, and a lower one may exist. Moves between sites and conformers are taken to be faster than the step. One calculator jumped between all these structures, which is the likely cause of any warning on its trajectory's energy.", "known_errors": ["Against 15 barriers of small molecules on Ru, Rh, Ir and NiAl, derived from measurements (three are those of functionals that match molecular beams, one of them RPBE), the mean absolute error was 0.41 eV (46% of the mean size) in rev-vdW-DF2, 0.50 (55%) in r²SCAN+rVV10, 0.35 (39%) in optB88-vdW and 0.16 (18%) in RPBE. On average rev-vdW-DF2 put the 7 from the gas 0.56 eV (77%) too low, the 5 splittings on the surface 0.29 eV (31%) too low and the 3 recombinations 0.28 eV (22%) too high. In rev-vdW-DF2, 29 differences between them of over 0.2 eV (0.87 on average) were 58% off, and 86% had the right sign. So rev-vdW-DF2 missed our pass mark (0.2 eV and 25%, with differences under 50% off and 85% right in sign). RPBE met it. Trends between faces are barely tested. No measured case had a halogen, a precursor or a large ligand, or was on Mo or a silicide.", "In all 26 whole reactions that were checked against tabulated enthalpies (of metal halides, carbonyls and RuO₄), all four methods put the way from the gaseous precursor to the film too far uphill, by a mean 1.6 to 1.9 eV a molecule (47% to 57% of the mean size). Their spread doesn't show this error, and how it's shared among the steps is unknown.", "A random 162 steps were searched again on PET-MAD alone, about three times as hard and from another seed. In rev-vdW-DF2 its top was over 0.1 eV lower (about 14% of a typical barrier) in 24, and that much higher in 11. Only 10 of the lower ones were converged saddles that lead to the products, and those were at most 0.5 eV lower.", "As a test of the program alone, VASP made r²SCAN+rVV10 single points on the same structures for 1099 steps of smaller fragments without spin. Its barriers differed from our DFT code's by a mean 0.004 eV (0.6% of their mean size), and by at most 0.03."], "outcome": "The top is a saddle that was converged on DFT's forces, with a negative curvature along its mode. DFT relaxations from its two sides gave the structures before and after it. Those could stop at 0.05 eV/Å, so either may be a shelf and no true minimum.", "top_above_the_reactants_eV": {"rev-vdW-DF2": 1.48, "r²SCAN+rVV10": 1.57, "optB88-vdW": 1.48, "RPBE": 1.43, "range": "0.14 eV, 9% of their mean size (0.09 eV without RPBE)"}, "reaction_energy_eV": {"rev-vdW-DF2": -0.14, "r²SCAN+rVV10": -0.14, "optB88-vdW": -0.17, "RPBE": -0.15, "range": "0.03 eV, 20% of their mean size (0.03 eV without RPBE)", "signs": "agree"}, "rates": {"about": "By transition-state theory, at kT/h over the highest in free energy of the top and the two sides, with no tunnelling, diffusion or count of equivalent paths. Where two fragments meet, a constant is per site, and is to be multiplied by both coverages. The adsorbate's atoms vibrate harmonically on a rigid slab, with imaginary modes and those under 50 cm⁻¹ raised to that, which understates the entropy of what is loosely bound.", "°C": [200, 300, 400], "forward": {"rev-vdW-DF2_zero_point_change_to_the_top_eV": 0.05, "rev-vdW-DF2_prefactor_over_the_top_at_300_°C_per_s": "8.1e+12", "log10_rate_constant_per_s": {"rev-vdW-DF2": [-3.4, -0.6, 1.5], "r²SCAN+rVV10": [-4.4, -1.3, 0.8], "optB88-vdW": [-3.4, -0.5, 1.5], "RPBE": [-2.9, -0.1, 1.9], "range": [1.5, 1.2, 1.1], "range_without_RPBE": [1.0, 0.8, 0.7]}}, "backward": {"rev-vdW-DF2_zero_point_change_to_the_top_eV": -0.2, "rev-vdW-DF2_prefactor_over_the_top_at_300_°C_per_s": "7.3e+12", "log10_rate_constant_per_s": {"rev-vdW-DF2": [-2.4, 0.3, 2.2], "r²SCAN+rVV10": [-3.4, -0.5, 1.6], "optB88-vdW": [-2.7, 0.1, 2.1], "RPBE": [-2.0, 0.7, 2.5], "range": [1.4, 1.2, 0.9], "range_without_RPBE": [1.0, 0.8, 0.6]}}}, "in_rev-vdW-DF2": {"apart": {"Mo(N(CH3)2)3N*": "Mo to 4 Mo; N to 1 Mo (×3)", "H*": "H to 4 Mo", "Mo(N(CH3)2)2N*": "Mo to 4 Mo; N to 1 Mo (×3)", "HN(CH3)2*": "N to 1 Mo"}, "along_the_path": {"before": {"eV_against_the_top_on_the_structures_mesh": -1.39, "parting_Mo1–N24_Å": 2.22, "forming_N24–H30_Å": 2.89, "bonded": "Mo to 4 Mo; N to 1 Mo (×3); H to 5 Mo"}, "top": {"eV_against_the_top_on_the_structures_mesh": 0.0, "parting_Mo1–N24_Å": 2.35, "forming_N24–H30_Å": 1.38, "bonded": "Mo to 4 Mo; N to 1 Mo (×3); H to 1 Mo"}, "after": {"eV_against_the_top_on_the_structures_mesh": -0.5, "parting_Mo1–N24_Å": 3.42, "forming_N24–H30_Å": 1.05, "bonded": "Mo to 4 Mo; N to 1 Mo (×3)"}}, "at_the_top": {"bonds_to_the_slab_Å": {"Mo1–Mo(s)": [2.94, 2.96, 2.97, 3.0], "N15–Mo(s)": [2.16], "N24–Mo(s)": [2.33], "N29–Mo(s)": [2.03], "H30–Mo(s)": [1.83]}, "own_bonds_Å": {"Mo1–N6": 2.01, "C2–N6": 1.45, "N6–C7": 1.45, "Mo1–N15": 2.19, "C11–N15": 1.47, "N15–C16": 1.47, "Mo1–N24": 2.35, "C20–N24": 1.48, "N24–C25": 1.48, "Mo1–N29": 1.75}, "bader_charge_e": -0.77, "bader_charges_e": {"Mo1": 1.47, "C2": 0.35, "N6": -1.07, "C7": 0.33, "C11": 0.31, "N15": -1.08, "C16": 0.3, "C20": 0.29, "N24": -1.01, "C25": 0.29, "N29": -0.99}, "work_function_eV": {"clean": 4.16, "with_it": 3.58}, "d_band_centre_of_the_bonded_atoms_when_clean_eV": -0.31, "largest_move_of_a_slab_atom_Å": 0.12, "wavenumbers_cm-1": "1104i 55 63 86 89 101 125 132 144 160 176 177 202 213 221 228 232 259 268 276 288 292 302 316 329 359 362 414 450 469 484 514 528 802 823 886 911 936 1004 1007 1039 1057 1058 1073 1099 1107 1112 1114 1122 1152 1191 1191 1226 1363 1373 1384 1388 1398 1406 1409 1414 1416 1421 1423 1428 1432 1435 1436 1441 1447 1456 1630 2801 2825 2834 2842 2852 2857 2871 2876 2913 2925 2947 2987 2991 3002 3037 3041 3050 3055", "structure_Å": "Mo1 0.00 0.00 1.91; C2 0.13 -0.03 4.96; H3 0.38 0.83 5.62; H4 0.38 -0.94 5.55; H5 -0.95 -0.03 4.78; N6 0.87 0.02 3.72; C7 2.30 -0.01 3.91; H8 2.65 0.86 4.50; H9 2.62 -0.92 4.45; H10 2.83 0.01 2.94; C11 1.20 -2.80 2.62; H12 1.26 -3.88 2.35; H13 2.12 -2.30 2.29; H14 1.13 -2.74 3.72; N15 0.01 -2.19 1.99; C16 -1.17 -2.79 2.65; H17 -2.09 -2.33 2.29; H18 -1.11 -2.66 3.75; H19 -1.19 -3.89 2.45; C20 -1.23 2.77 2.87; H21 -1.20 2.35 3.89; H22 -2.13 2.40 2.37; H23 -1.27 3.87 2.94; N24 -0.03 2.34 2.13; C25 1.17 2.87 2.81; H26 1.12 2.62 3.88; H27 2.08 2.43 2.39; H28 1.22 3.97 2.71; N29 -1.74 0.01 1.76; H30 -0.11 3.33 1.17; Mo(s) 2.03 -0.02 -0.27; Mo(s) -2.10 -0.02 -0.24; Mo(s) 0.01 -2.10 -0.16; Mo(s) 0.02 2.10 -0.18"}}, "notes": ["Whatever has over nine atoms other than H is in a wider cell than the rest. Each energy is taken against its own cell's clean slab."], "run_times": ["a search for a fragment's poses with the learned potential PET-MAD (191 atoms): 1,844 s on 16 vCPUs (AMD EPYC).", "a search for a step's saddles with the learned potential PET-MAD (192 atoms): 6,312 s on 16 vCPUs (Intel Xeon).", "rev-vdW-DF2 search for a saddle and its ends in our DFT code, with the learned potential PET-MAD choosing the steps (192 atoms): 6,752 s on 16 vCPUs (Intel Xeon).", "rev-vdW-DF2 relaxation of a slab in our DFT code (162 atoms): 446 s on 16 vCPUs (Intel Xeon).", "rev-vdW-DF2 single point on a slab in our DFT code, with a search for lower electronic states, 3 runs (162 to 192 atoms): 199 to 876 s each on 16 vCPUs (AMD EPYC, Intel Xeon).", "r²SCAN+rVV10 single point on a slab in our DFT code, with a search for lower electronic states, 2 runs (162 to 192 atoms): 409 to 519 s each on 16 vCPUs (AMD EPYC, Intel Xeon).", "optB88-vdW single point on a slab in our DFT code, with a search for lower electronic states, 2 runs (162 to 192 atoms): 113 to 121 s each on 16 vCPUs (AMD EPYC).", "RPBE single point on a slab in our DFT code, with a search for lower electronic states, 2 runs (162 to 192 atoms): 101 to 177 s each on 16 vCPUs (Intel Xeon).", "searches for saddles and their ends with a learned potential, and not DFT (192 atoms): 23 s on one shared H100.", "rev-vdW-DF2 force constants of an adsorbate by finite differences in our DFT code, 5 runs (192 atoms): 2,436 to 5,693 s each on 16 vCPUs (AMD EPYC, Intel Xeon)."]}